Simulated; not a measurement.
{"formula": "C2H7GdO8S", "space_group": "P-1", "property": "band gap and magnetic moments under pressure", "method": {"name": "r²SCAN+rVV10, from cells of slightly less and more volume with the shape and atoms relaxed, at 0 K", "program": "dft", "known_error": "In our tests of r²SCAN on nine mostly stiff crystals without moments, the gap's dE/d ln V was on average 1.0 eV from the measured one and its dE/dP 7 meV per GPa, though a soft crystal's error per GPa can be many times that, and those tests say nothing of a magnet's slopes."}, "notes": ["Its molecules, chains or layers are only weakly bound to one another, so the modulus, and any slope per GPa, is rough.", "The remaining notes are on the crystal's structure and ground state.", "The gap in r²SCAN+rVV10 is typically 20 to 30% too narrow, by our tests.", "r²SCAN+rVV10 can choose the wrong magnetic order, or give one to a crystal that really has none."], "caution": "The crystal's structure or ground state is in some doubt; see the notes after the results.", "structure": {"cell": {"a": 6.693, "b": 6.812, "c": 8.557, "alpha": 68.32, "beta": 89.84, "gamma": 72.83}, "sites": [["Gd", "2i", 0.1185, 0.1477, 0.1323], ["H", "2i", 0.0724, 0.5206, 0.7108], ["H", "2i", 0.1155, 0.2962, 0.4268], ["H", "2i", 0.1759, 0.8188, 0.5069], ["H", "2i", 0.4036, 0.8159, 0.4486], ["H", "2i", 0.485, 0.3135, 0.2804], ["H", "2i", 0.4139, 0.4716, 0.8381], ["H", "2i", 0.4531, 0.5514, 0.3354], ["C", "2i", 0.2614, 0.6148, 0.1147], ["C", "2i", 0.4574, 0.4915, 0.2336], ["O", "2i", -0.0032, 0.6811, 0.6589], ["O", "2i", 0.1624, 0.9722, 0.7368], ["O", "2i", 0.1722, 0.8196, 0.0809], ["O", "2i", 0.1811, 0.5199, 0.0401], ["O", "2i", 0.21, 0.2406, 0.8457], ["O", "2i", 0.2524, 0.8747, 0.4119], ["O", "2i", 0.3166, 0.2502, 0.5743], ["O", "2i", 0.4885, 0.0513, 0.1681], ["S", "2i", 0.3005, 0.1014, 0.7473]], "relaxed_in": "r²SCAN+rVV10", "starting_structure": "a calculated one from the Materials Project"}, "values": {"gap_slope_with_pressure_meV_per_GPa": 78.3, "gap_slope_with_log_volume_eV": -4.05, "least_direct_gap_slope_with_log_volume_eV": -4.61, "log_moment_slope_with_log_volume": 0.0, "hydrostatic_bulk_modulus_GPa": 51.8}, "ground_state": {"method": "r²SCAN+rVV10", "program": "dft", "energy_above_hull_meV_per_atom": 31, "band_gap_eV": 4.75, "magnetic_order": "ferromagnetic", "kind_of_order_is_decided_in_this_method": false}, "notes_on_the_results": {"notes": ["With 2% less and more volume (steps of 0.02 in ln V), and the shape and atoms relaxed, in the same magnetic order, the pressure changes by +1.11 and −0.96 GPa, which is a bulk modulus of 51.8 GPa. Each 1% of volume changes a by 0.18%, b by 0.34% and c by 0.44%, and the angles too.", "The r²SCAN+rVV10 gap changes by +81 meV when squeezed and by −81 meV when stretched, so dE/d ln V is −4.05 eV and dE/dP is 78.3 meV per GPa.", "The least direct gap changes by +93 meV when squeezed and by −91 meV when stretched, so its dE/d ln V is −4.61 eV and its dE/dP is 89.0 meV per GPa.", "The integral of the spin density's size, which is 0.37 μB per atom, changes by −0.01% when squeezed and by +0.01% when stretched, so d ln m/d ln V is 0.00. The net moment doesn't change.", "The remaining notes are on the crystal's structure and ground state.", "The magnetic order is undecided, since the lowest states are too close to rank with confidence."]}, "run_times": {"this_property": ["r²SCAN+rVV10 relaxation in a fixed cell, 9 runs (38 atoms, 120 k-points, spin-polarised): from 34 s (1 step) to 3.1 min (9 steps) on 16 vCPUs, summing to 17 min.", "r²SCAN+rVV10 single point with band energies, 3 runs (38 atoms, 120 k-points, bands at 78 k-points, spin-polarised): 38 to 47 s each on 16 vCPUs (AMD EPYC), summing to 2.0 min.", "Together these used 5.0 vCPU-hours."]}}